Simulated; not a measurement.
{"formula": "Er2Al3Ge4", "space_group": "Cmce", "property": "orbital make-up of the electronic states", "method": {"name": "r²SCAN, with Löwdin's projections of the states", "program": "our DFT code", "known_error": "In our tests on 61 crystals, our DFT code and VASP agreed within 0.05 eV on a centre and 1 point on a share nine times in ten, but another choice of orbitals often changes a share by 10 to 60% of itself, and typically moves a centre by 0.1 eV, or by 0.3 for an early metal's d and 0.7 for a metal's p."}, "notes": ["Our DFT code projects the states on free atoms' orbitals, made orthogonal by Löwdin's method, and our own script averages over energy, so counts and shares are approximate.", "A shell's centre is the mean energy of the middle 80% of its filled states, over all its element's atoms, and its marks are the means around their 10% and 90% points. Its count includes its share of the bonds, so a formally empty shell has one too.", "Energies are from the Fermi level, and states are counted down to −17 eV. A shell may have gaps between its marks, so its centre is a mean and needn't be a level. Weight in a distant band can pull a mark far out, and the centre too.", "Densities of states are of both spins, and are converged to about 5%, except beside narrow peaks and in dips. Those at the Fermi level are averaged over about 0.1 eV, so beside a steep edge they take in its tail.", "The rest of the states lies in shells that aren't named, such as most elements' outer s, or in no orbital, as between the atoms. Most metals' empty p shells aren't projected on, so their neighbours' counts and shares take in part of that weight.", "The d shell of Er is wide enough to take in part of the neighbours' states, so its weight in the filled states and at the Fermi level can be too high.", "The remaining notes are on the crystal's structure and ground state.", "Er is calculated as trivalent, with its 4f electrons held in the core, so their moment and levels are left out. Its PAW file is pslibrary's, regenerated with an added f projector that was set by agreement with VASP."], "values": {"filled_shells": {"Er 5d": {"electrons_per_atom": 2.2, "centre_eV": -3.47, "lower_mark_eV": -8.9, "upper_mark_eV": -0.8}, "Al 3p": {"electrons_per_atom": 1.9, "centre_eV": -5.48, "lower_mark_eV": -10.7, "upper_mark_eV": -1.8}, "Ge 4s": {"electrons_per_atom": 1.3, "centre_eV": -8.96, "lower_mark_eV": -11.6, "upper_mark_eV": -3.2}, "Ge 4p": {"electrons_per_atom": 3.0, "centre_eV": -3.63, "lower_mark_eV": -7.3, "upper_mark_eV": -1.2}}, "states_at_the_fermi_level_per_eV_per_atom": 0.23, "mean_states_per_eV_per_atom_in_ranges_from_the_fermi_level": {"−1.5 to 0 eV": 0.25, "−0.3 to 0 eV": 0.23, "0 to 0.3 eV": 0.31, "0 to 1.5 eV": 0.52}, "shares_at_the_fermi_level_percent": {"Er 5d": 32, "Ge 4p": 27, "Al 3p": 15, "Ge 4s": 6, "the rest": 19}, "states_at_the_fermi_level_per_eV_per_atom_of_its_element": {"Er 5d": 0.34, "Al 3p": 0.11, "Ge 4s": 0.034, "Ge 4p": 0.14}}, "structure": {"cell": {"a": 5.996, "b": 14.558, "c": 7.787}, "sites": [["Er", "8f", 0, 0.1144, 0.4192], ["Al", "4a", 0, 0, 0], ["Al", "8e", 0.25, 0.2846, 0.25], ["Ge", "8e", 0.25, 0.4563, 0.25], ["Ge", "8f", 0, 0.1866, 0.0549]], "relaxed_in": "r²SCAN", "starting_structure": "a calculated one from the Materials Project"}, "ground_state": {"method": "r²SCAN", "program": "our DFT code", "energy_above_hull_meV_per_atom": 62, "magnetic_order_without_4f_moments": "none"}, "notes_on_the_results": {"notes": ["Within 1.5 eV of the Fermi level the density of states, per eV and atom and averaged over about 0.1 eV, is highest (0.62) at +0.65 eV. Within 1.5 eV of the Fermi level it is lowest (0.13) at −0.40 eV."]}, "run_times": {"this_property": ["Our DFT code, r²SCAN single point with density of states (18 atoms, 245 k-points, 1,296-point k-mesh for the density of states): 52 s on 16 vCPUs (AMD EPYC)."]}}